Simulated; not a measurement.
{"formula": "TlAcTa2O7", "space_group": "P4/mmm", "property": "Bader charges", "method": {"name": "r²SCAN, with Bader's analysis of the density", "program": "our DFT code", "known_error": "In our tests on over 100 crystals, our DFT code's and VASP's mean charges of an element differed by 0.01 e in the median, and by about 0.3 e at most, in perchlorates, where our DFT code's match a calculation with all the electrons."}, "notes": ["Sites are numbered by element in the order of the structure's list, and are given only where an element's atoms differ by 0.05 e or more.", "A Bader charge is not an oxidation state: in a salt it's usually smaller, and in an alloy it also counts how the atoms share the space.", "Our own script averages the atoms' charges, and gives any maximum of the density on a bond between two like atoms of a non-metal or metalloid to those atoms.", "The values leave out spin–orbit coupling.", "The remaining notes are on the crystal's structure and ground state.", "The gap in r²SCAN is typically 20 to 30% too narrow, by our tests."], "values": {"mean_charges_e": {"Tl": 0.84, "Ac": 2.31, "Ta": 2.96, "O": -1.3}, "charges_of_unlike_sites_e": {"O1": -1.45, "O2": -1.14, "O3": -1.34}, "mean_basin_volumes_Å3": {"Tl": 31.3, "Ac": 19.3, "Ta": 9.5, "O": 14.5}}, "structure": {"cell": {"a": 3.89, "c": 11.292}, "sites": [["Tl", "1a", 0, 0, 0], ["Ac", "1b", 0, 0, 0.5], ["Ta", "2h", 0.5, 0.5, 0.2902], ["O", "1d", 0.5, 0.5, 0.5], ["O", "2h", 0.5, 0.5, 0.1325], ["O", "4i", 0, 0.5, 0.3276]], "relaxed_in": "r²SCAN", "starting_structure": "a calculated one from the Alexandria database"}, "ground_state": {"method": "r²SCAN", "program": "our DFT code", "energy_above_hull_meV_per_atom": 41, "magnetic_order": "none"}, "run_times": {"this_property": ["Our DFT code, r²SCAN single point with Bader charges (11 atoms, 256 k-points): 61 s on 4 vCPUs (Intel Xeon)."]}}